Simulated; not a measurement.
{"material": "amorphous SiO₂/largely crystalline HfO₂ with an oxide layer of 75% W and 25% Ce", "family": "dipole layers between amorphous silica and largely crystalline hafnia", "design": {"dopant": "W", "codopant": "Ce", "share": 25}, "added_cations_1e14_per_cm2": {"Ce": 1.81, "W": 5.44}, "method": "Learned potentials made this structure. NEP89 quenched the two films, and PET-MAD relaxed them, and then, with every mass set to 25 u, melted the middle of the stack at 5000 K, held it at 3200 K for 4.5 ps, cooled it to 1400 K in 9 ps and then to 100 K, and relaxed it. r²SCAN at 500 eV (PAW, Γ point, dipole correction) then relaxed it for up to 12 steps, towards 0.12 eV/Å. Atoms tagged 0 stayed where the potentials put them, and those tagged 2 moved as one body. The undoped stacks' and crystalline oxides' values were calculated beforehand in the DFT code, with the same PAW files. A threshold shift is the vacuum step of a blank, which is the same stack with a layer of HfO₂, less this stack's.", "check_against_measurements": "This method missed its check: for six elements, differences between mean shifts were 0.32 V off, where 0.25 was allowed and predicting no change gives 0.44. That supports a large change's direction, and not its size. The other quantities are unchecked. No measured shift was compared for Ce. No measured shift was compared for W.", "limits": "There is no silicon channel, gate metal or fixed charge, and the layer was put at the interface by hand. The potentials have no explicit long-range electrostatics. PET-MAD's energies favour large dipoles more than r²SCAN's do, so it probably exaggerates differences between layers. The slab's free faces can set its gap. The melt's height is fixed by an assumed volume for each oxide, which the added thickness mostly repeats.", "note": "This is one small glass. Its step scatters from glass to glass by 0.6 to 1.2 V, depending on the layer, so only the mean of many is a prediction. A state's shares are as the DFT code divides it among the atoms, and another division would give other shares.", "zero_of_the_shifts": "The blank only adds HfO₂ to HfO₂, which should shift nothing, yet its vacuum step lies 0.26 ± 0.05 V from that of the stack with no layer, for an unknown cause. So the zero of these shifts is unsure by about that much, and those from the blank were mostly more negative than the measured ones.", "threshold_shift_of_all_cells_V": {"mean": -0.38, "standard_error": 0.066, "cells": 123, "mean_from_the_stack_with_no_layer": -0.108}, "r2SCAN": {"vacuum_step_hafnia_less_silica_eV": -0.782, "slab_gap_eV": 1.2, "highest_filled_state_shares": {"O": 0.95, "Si": 0.0, "Hf": 0.05, "W": 0.0, "Ce": 0.0}, "lowest_empty_state_shares": {"O": 0.04, "Si": 0.0, "Hf": 0.0, "W": 0.01, "Ce": 0.95}, "threshold_shift_V": 0.034, "largest_force_left_eV_per_angstrom": 0.115, "dopants": {"Ce": {"effective_coordination_number": 4.95, "oxygen_bond_angstrom": 2.236, "share_of_its_oxygens_on_Si": 0.08, "share_of_its_oxygens_on_Hf": 0.33}, "W": {"effective_coordination_number": 4.29, "oxygen_bond_angstrom": 1.816, "share_of_its_oxygens_on_Si": 0.04, "share_of_its_oxygens_on_Hf": 0.58}}, "Si_O_Si_bridges": 47, "oxygens_on_one_Si": 2, "O_O_bonds": 0}, "structure_from_the_learned_potentials": {"cell_angstrom": [10.5, 10.5, 30.0], "elements": "O Si Si O Si Si O O O O O O O O Si Si O Si O O Si O Si O O O O O O O O O Si Si Si Si O Si O O O O O O O O O Si Si Si O O Si O Si Si Si O O Si O Si O O O O O O O O Si O O O O Hf O Hf Hf O O Hf O O Hf O O O O O O O O O Hf O O O O Hf Hf O Hf Hf Hf O O Hf O Hf O O Hf Hf Hf O Hf O Hf Hf O Hf O O O O O O O O O O O O Hf O O Hf O O Hf Hf O O O O W O O O O W O O O O O O Ce O W W Ce O W O O O O O W O O O", "tags": "001111010100100111101010100001111000001110011111100001000101111000001001212112212111211222221112121212211222212222211212111111122121111222211212111111111111111111111111111111", "positions_angstrom": [[3.792, 8.636, 7.458], [7.759, 6.128, 5.726], [9.751, 1.198, 9.234], [5.568, 9.507, 12.035], [0.027, 8.738, 8.755], [2.058, 9.567, 10.882], [2.529, 9.743, 5.529], [3.983, 5.316, 9.647], [0.84, 8.974, 7.333], [9.657, 7.357, 8.81], [9.82, 1.981, 7.861], [0.315, 0.647, 5.841], [1.088, 8.64, 9.982], [5.934, 2.507, 5.435], [5.158, 8.145, 8.2], [5.855, 0.584, 11.666], [7.881, 3.614, 11.696], [3.177, 1.184, 8.885], [4.526, 1.504, 11.958], [5.305, 6.587, 7.817], [0.698, 1.472, 11.775], [7.894, 6.068, 7.336], [3.796, 5.552, 11.237], [7.062, 10.428, 5.389], [6.423, 3.156, 9.44], [6.581, 5.103, 5.277], [7.075, 1.338, 7.587], [5.059, 8.904, 5.152], [7.426, 7.683, 5.316], [5.046, 8.384, 9.77], [3.109, 8.637, 11.695], [6.168, 0.618, 10.073], [7.897, 3.472, 10.085], [0.003, 4.905, 5.864], [1.467, 10.311, 6.614], [2.9, 5.617, 5.658], [6.392, 8.9, 7.457], [5.436, 4.038, 5.743], [3.994, 4.079, 11.885], [2.293, 6.059, 11.674], [8.543, 1.972, 9.95], [0.161, 3.307, 5.711], [8.515, 2.015, 5.538], [4.824, 6.738, 11.747], [1.196, 10.428, 11.958], [0.537, 1.556, 10.148], [3.14, 2.497, 9.87], [8.228, 2.36, 12.709], [6.084, 1.652, 8.827], [7.073, 1.446, 5.969], [10.377, 5.223, 7.463], [4.625, 1.343, 8.167], [3.629, 8.592, 5.823], [8.66, 4.776, 9.448], [6.535, 8.962, 5.818], [9.963, 1.967, 6.241], [4.356, 5.309, 8.082], [10.309, 3.58, 15.768], [9.2, 5.596, 5.143], [3.421, 2.609, 11.489], [3.017, 10.449, 9.923], [4.685, 8.326, 11.348], [9.614, 10.084, 9.031], [1.372, 5.433, 5.19], [4.016, 4.548, 5.071], [2.956, 5.472, 7.284], [5.168, 4.098, 7.358], [2.117, 0.875, 7.688], [1.238, 9.284, 16.187], [3.246, 7.139, 5.251], [9.157, 5.873, 8.316], [7.14, 1.149, 12.473], [4.342, 7.384, 24.929], [4.276, 3.828, 21.304], [0.844, 10.198, 24.884], [7.626, 0.027, 17.547], [9.804, 6.754, 18.805], [0.844, 3.578, 23.394], [4.344, 8.83, 23.407], [2.179, 1.356, 20.131], [6.096, 4.993, 22.912], [2.486, 5.344, 20.841], [7.853, 3.779, 21.255], [2.64, 2.681, 15.621], [4.343, 3.578, 23.396], [9.772, 1.805, 12.455], [3.628, 0.241, 15.287], [6.096, 10.243, 22.922], [0.843, 4.944, 24.869], [7.842, 10.198, 24.883], [7.846, 4.945, 24.869], [2.594, 4.992, 22.913], [0.836, 1.811, 17.62], [9.668, 7.893, 16.266], [4.053, 2.518, 19.775], [7.841, 2.14, 24.925], [7.839, 6.253, 20.503], [7.841, 7.385, 24.927], [5.8, 0.35, 16.746], [6.093, 6.24, 24.499], [6.079, 9.968, 20.802], [4.342, 2.138, 24.927], [0.844, 8.832, 23.409], [7.93, 2.577, 19.52], [10.11, 9.493, 14.976], [2.594, 2.463, 23.112], [9.594, 7.717, 23.117], [7.844, 8.831, 23.408], [9.592, 10.244, 22.927], [0.764, 2.665, 19.538], [6.093, 7.717, 23.116], [2.593, 10.244, 22.924], [9.593, 6.239, 24.499], [9.592, 0.996, 24.508], [2.593, 6.24, 24.499], [0.9, 9.264, 21.301], [9.638, 5.268, 20.791], [0.844, 2.14, 24.923], [9.656, 9.848, 20.449], [6.093, 0.993, 24.506], [1.671, 7.02, 17.22], [6.069, 5.037, 20.732], [8.108, 2.916, 14.202], [4.311, 8.856, 21.258], [0.757, 6.288, 21.076], [7.104, 0.711, 19.557], [7.928, 9.201, 21.32], [9.593, 2.465, 23.113], [4.348, 10.196, 24.881], [5.992, 3.366, 19.471], [4.345, 4.944, 24.869], [3.522, 9.223, 18.872], [9.679, 1.309, 20.062], [8.644, 9.115, 18.732], [7.633, 7.128, 18.625], [9.594, 4.992, 22.911], [6.092, 2.464, 23.112], [7.842, 3.579, 23.394], [2.594, 7.718, 23.117], [2.471, 3.887, 19.353], [2.691, 9.994, 20.605], [2.593, 0.995, 24.506], [4.433, 6.291, 20.928], [0.844, 7.384, 24.928], [9.596, 3.869, 19.253], [7.085, 8.324, 16.85], [0.266, 7.91, 17.736], [7.836, 5.439, 17.422], [2.775, 7.036, 14.484], [4.549, 0.832, 20.694], [2.662, 6.867, 19.472], [0.938, 2.236, 15.884], [8.2, 8.788, 14.153], [3.948, 1.971, 17.832], [0.515, 0.905, 14.739], [8.927, 0.045, 16.141], [6.096, 8.532, 19.387], [1.958, 2.41, 12.205], [3.272, 8.592, 16.139], [5.347, 8.241, 14.677], [7.005, 7.825, 15.087], [1.52, 6.758, 13.273], [7.867, 3.982, 16.001], [7.931, 2.17, 17.547], [4.52, 1.541, 16.186], [7.253, 6.098, 14.84], [0.675, 9.291, 18.873], [0.557, 5.483, 13.842], [4.368, 7.299, 17.439], [5.527, 2.804, 15.49], [4.349, 7.498, 19.263], [0.768, 3.746, 21.282], [5.809, 6.137, 18.978], [0.465, 8.22, 13.407]]}, "structure_after_r2SCAN": {"cell_angstrom": [10.5, 10.5, 30.0], "elements": "O Si Si O Si Si O O O O O O O O Si Si O Si O O Si O Si O O O O O O O O O Si Si Si Si O Si O O O O O O O O O Si Si Si O O Si O Si Si Si O O Si O Si O O O O O O O O Si O O O O Hf O Hf Hf O O Hf O O Hf O O O O O O O O O Hf O O O O Hf Hf O Hf Hf Hf O O Hf O Hf O O Hf Hf Hf O Hf O Hf Hf O Hf O O O O O O O O O O O O Hf O O Hf O O Hf Hf O O O O W O O O O W O O O O O O Ce O W W Ce O W O O O O O W O O O", "tags": "001111010100100111101010100001111000001110011111100001000101111000001001212112212111211222221112121212211222212222211212111111122121111222211212111111111111111111111111111111", "positions_angstrom": [[3.792, 8.636, 7.458], [7.759, 6.128, 5.726], [9.803, 1.184, 9.235], [5.649, 9.399, 12.04], [0.053, 8.715, 8.76], [2.124, 9.455, 10.854], [2.529, 9.743, 5.529], [4.021, 5.244, 9.647], [0.84, 8.974, 7.333], [9.65, 7.356, 8.805], [9.82, 1.981, 7.861], [0.315, 0.647, 5.841], [1.14, 8.547, 9.95], [5.934, 2.507, 5.435], [5.158, 8.145, 8.2], [5.934, 0.472, 11.64], [7.977, 3.527, 11.734], [3.188, 1.137, 8.891], [4.606, 1.379, 11.96], [5.305, 6.587, 7.817], [0.79, 1.365, 11.756], [7.894, 6.068, 7.336], [3.906, 5.43, 11.242], [7.062, 10.428, 5.389], [6.452, 3.107, 9.488], [6.581, 5.103, 5.277], [7.075, 1.338, 7.587], [5.059, 8.904, 5.152], [7.426, 7.683, 5.316], [5.094, 8.338, 9.77], [3.179, 8.528, 11.654], [6.197, 0.537, 10.037], [7.939, 3.436, 10.111], [0.003, 4.905, 5.864], [1.467, 10.311, 6.614], [2.9, 5.617, 5.658], [6.392, 8.9, 7.457], [5.436, 4.038, 5.743], [4.132, 3.959, 11.885], [2.386, 5.86, 11.696], [8.593, 1.94, 9.959], [0.161, 3.307, 5.711], [8.515, 2.015, 5.538], [4.911, 6.638, 11.735], [1.253, 10.311, 11.917], [0.604, 1.52, 10.136], [3.182, 2.424, 9.905], [8.335, 2.22, 12.681], [6.091, 1.622, 8.836], [7.073, 1.446, 5.969], [10.377, 5.223, 7.463], [4.625, 1.343, 8.167], [3.629, 8.592, 5.823], [8.659, 4.765, 9.453], [6.535, 8.962, 5.818], [9.963, 1.967, 6.241], [4.356, 5.309, 8.082], [10.551, 2.771, 15.858], [9.2, 5.596, 5.143], [3.511, 2.498, 11.512], [3.053, 10.367, 9.886], [4.752, 8.231, 11.345], [9.664, 10.07, 9.05], [1.372, 5.433, 5.19], [4.016, 4.548, 5.071], [2.956, 5.472, 7.284], [5.168, 4.098, 7.358], [2.117, 0.875, 7.688], [1.448, 8.502, 16.447], [3.246, 7.139, 5.251], [9.157, 5.873, 8.316], [7.248, 1.019, 12.406], [4.645, 6.436, 25.071], [4.583, 2.899, 21.451], [1.148, 9.25, 25.026], [7.818, -0.864, 17.745], [10.127, 5.938, 19.024], [1.147, 2.63, 23.536], [4.648, 7.882, 23.549], [2.482, 0.413, 20.219], [6.399, 4.045, 23.054], [2.803, 4.446, 21.002], [8.163, 2.842, 21.403], [2.893, 1.852, 15.701], [4.646, 2.629, 23.538], [9.883, 1.694, 12.461], [3.807, -0.628, 15.482], [6.399, 9.295, 23.064], [1.146, 3.995, 25.011], [8.145, 9.249, 25.025], [8.149, 3.996, 25.011], [2.897, 4.044, 23.055], [1.098, 0.99, 17.725], [9.934, 7.071, 16.485], [4.356, 1.606, 19.919], [8.144, 1.192, 25.067], [8.15, 5.324, 20.673], [8.144, 6.436, 25.07], [5.986, -0.531, 16.938], [6.396, 5.291, 24.641], [6.361, 9.052, 20.965], [4.645, 1.19, 25.069], [1.147, 7.883, 23.551], [8.262, 1.66, 19.678], [10.291, 8.695, 15.223], [2.897, 1.515, 23.254], [9.897, 6.769, 23.259], [8.147, 7.882, 23.55], [9.895, 9.295, 23.069], [1.082, 1.756, 19.685], [6.396, 6.768, 23.258], [2.896, 9.296, 23.067], [9.896, 5.29, 24.641], [9.895, 0.048, 24.65], [2.896, 5.291, 24.641], [1.193, 8.332, 21.472], [9.954, 4.33, 20.959], [1.147, 1.192, 25.066], [9.96, 8.96, 20.653], [6.396, 0.044, 24.648], [1.946, 6.211, 17.434], [6.395, 4.093, 20.879], [8.227, 2.658, 14.214], [4.589, 7.922, 21.35], [1.061, 5.347, 21.252], [7.424, -0.2, 19.746], [8.221, 8.255, 21.453], [9.896, 1.516, 23.256], [4.651, 9.248, 25.023], [6.303, 2.449, 19.624], [4.648, 3.995, 25.011], [3.87, 8.32, 18.89], [9.996, 0.414, 20.233], [8.994, 8.258, 18.87], [7.982, 6.279, 18.842], [9.897, 4.044, 23.054], [6.395, 1.516, 23.255], [8.145, 2.631, 23.537], [2.897, 6.77, 23.259], [2.775, 3.001, 19.519], [2.946, 9.021, 20.647], [2.896, 0.046, 24.649], [4.767, 5.359, 21.048], [1.147, 6.436, 25.07], [9.904, 2.958, 19.386], [7.321, 7.482, 17.062], [0.552, 7.121, 17.946], [8.213, 4.66, 17.595], [2.845, 6.462, 14.607], [4.835, -0.114, 20.774], [2.949, 6.109, 19.743], [1.188, 1.427, 15.995], [8.394, 7.884, 14.382], [4.216, 1.211, 17.941], [0.693, 0.09, 14.892], [9.054, -0.752, 16.291], [6.389, 7.652, 19.507], [2.056, 2.277, 12.235], [3.515, 7.796, 16.425], [5.491, 7.501, 14.928], [7.142, 7.002, 15.313], [1.607, 6.29, 13.359], [8.131, 3.171, 16.222], [8.153, 1.315, 17.706], [4.752, 0.684, 16.317], [7.296, 5.261, 15.141], [1.045, 8.484, 19.098], [0.611, 4.983, 13.807], [4.597, 6.293, 17.593], [5.794, 1.86, 15.548], [4.686, 6.557, 19.402], [1.061, 2.805, 21.428], [6.152, 5.243, 19.13], [0.6, 7.778, 13.471]]}, "run_times": ["melt and quench of 2 cells with the learned potential PET-MAD, 64 runs (174 atoms): 2,205 to 5,605 s each on 4 vCPUs (AMD EPYC, Intel Xeon).", "r²SCAN relaxation, 128 runs (174 atoms): 479 to 16,549 s each on 16 vCPUs (AMD EPYC, Intel Xeon).", "HSE06 single point, 4 runs (174 atoms): 662 to 1,140 s each on 16 vCPUs (AMD EPYC, Intel Xeon)."]}